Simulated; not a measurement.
{"formula": "Y5Pt2Ag", "space_group": "I4/mcm", "property": "plasma frequency and Fermi velocity", "method": {"name": "r²SCAN", "program": "The DFT code and BoltzTraP2 26.3.1", "known_error": "In our tests on 28 metals, its plasma frequencies missed the measured ones by 13% in the median and were mostly too high, most of all in the magnets Fe and FeSn, at 1.7 and 2.6 times the measured."}, "notes": ["BoltzTraP2 interpolated the bands from 851 irreducible k-points. The sums over the Fermi surface are at 300 K, without spin–orbit coupling. The plasma frequency is Drude's, unscreened. All electrons are taken to have one mean free path λ, which isn't calculated. Correlations that make electrons heavier are left out.", "These are the figures of the magnetic order that is given, and can change much with that order."], "caution": "The crystal's structure or ground state is in some doubt; see the notes after the results.", "structure": {"cell": {"a": 7.837, "c": 13.206}, "sites": [["Y", "4c", 0, 0, 0], ["Y", "16l", 0.1599, 0.6599, 0.1386], ["Pt", "8h", 0.3624, 0.8624, 0], ["Ag", "4a", 0, 0, 0.25]], "relaxed_in": "r²SCAN", "starting_structure": "a calculated one from the Alexandria database"}, "values": {"plasma_frequency_eV": 2.22, "rms_fermi_velocity_1e5_m_per_s": 2.36, "resistivity_times_mean_free_path_1e-16_ohm_m2": 25.8, "lowest_plasma_frequency_eV": 2.17, "highest_plasma_frequency_eV": 2.32, "resistivity_times_mean_free_path_along_best_axis_1e-16_ohm_m2": 24.0, "resistivity_times_mean_free_path_along_worst_axis_1e-16_ohm_m2": 26.8, "spin_polarisation_of_current_percent": 1}, "ground_state": {"method": "r²SCAN", "program": "dft", "energy_above_hull_meV_per_atom": 26, "magnetic_order": "ferromagnetic"}, "notes_on_the_results": {"notes": ["The plasma frequency is 2.17 eV in the ab plane and 2.32 along c, with a root mean square of 2.22.", "The resistivity times λ is 26.8 × 10⁻¹⁶ Ω m² in the ab plane and 24.0 along c, with a harmonic mean of 25.8.", "The mean plasma frequency is 1.58 eV for the majority spin and 1.56 eV for the minority spin, which add in squares. In these sums the two spins have 0.40 and 0.46 states per eV and atom, with root-mean-square velocities of 2.47 and 2.26 × 10⁵ m/s. With one relaxation time, the current's spin polarisation is 1%, in favour of the majority spin.", "The remaining notes are on the crystal's structure and ground state.", "DFT often gives a metal weak moments that the real one lacks, so this one's may not be real."]}, "run_times": {"this_property": ["r²SCAN single point with band energies, 11 runs (16 atoms, 245 k-points, spin-polarised): from 26 s (bands at 27 k-points) to 3.1 min (bands at 320 k-points) on 16 vCPUs, summing to 17 min.", "BoltzTraP2, band interpolation and Boltzmann transport, 5 runs (16 atoms): from 4 s (19 bands, 27 irreducible k-points) to 14 s (20 bands, 851 irreducible k-points) on 4 vCPUs (AMD EPYC), summing to 33 s.", "Together these used 4.6 vCPU-hours."]}}